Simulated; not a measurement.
{"material": "amorphous La₀.₇Ba₀.₃O₁.₁₆N₀.₁₃ on GaN", "family": "amorphous insulators on GaN and silicon carbide", "design": {"channel": "GaN", "host": "La", "guest": "Ba", "share": 0.3, "nitrogen": 0.1}, "what": "one periodic stack of amorphous La₀.₇Ba₀.₃O₁.₁₆N₀.₁₃ and GaN(0001), with two interfaces", "formula": "Ba12Ga120La28H18N126O54", "method": "Quenched from the melt with the learned potential PET-MAD, and partly relaxed in r²SCAN with the channel's inner planes held. The barriers use this stack's line-up, HSE06 edges for the channel, and dielectric-dependent PBE0 edges for the vibrating glass. The channel is two mirrored halves, whose backs are capped with hydrogen and face each other across a gap.", "check_against_measurements": {"summary": "Barriers for holes were compared with 18 photoemission values from three groups, mostly of simple oxides on GaN. A change of insulator within one group's values was 0.63 eV off, against 1.03 eV for predicting no change, but among the metal oxides alone it was hardly better than predicting no change. Barriers for electrons failed the same check (1.6 eV off, no better than no change), and oxynitrides, the interface's own dipole and the other properties are unchecked.", "properties": {"barrier for holes": {"bar": "missed, with an error in a change of 0.63 eV, where 0.5 was allowed and predicting no change gives 1.03", "least_change_taken_as_resolved": "0.65 eV"}}, "failed": {"barrier for electrons": "an error in a change of 1.63 eV, against a bar of 0.50 and 1.60 for predicting no change"}}, "known_limit": "Against 12 measured cases on GaN and SiC, ten of this method's conduction edges were within about 0.8 eV, as often high as low. MgO's was about 3 eV too low, and that of an oxide of Al and Ti 1.5 eV too high. So a change in the barrier for electrons between insulators was no better than predicting none.", "caveats": ["By our own rule, a cell is partly crystallised if its cations' strongest Bragg peak is over half a perfect crystal's. Glassy ones have 0.15 to 0.4 of it, and some lie between.", "The hybrid's gaps of these glasses can miss those of real films by about 2 eV either way. Silica's is 9.9 eV against a measured 8.9 (Afanas'ev and Stesmans, 2000), and MgO's barriers on GaN are 2.3 eV for holes and 0.1 for electrons, against a measured 1.2 and 2.8 (Supardan and colleagues, 2019)."], "against_photoemission": "This very pair wasn't compared. In the check's La₂O₃ on GaN, the barrier for holes is 0.97 eV below one group's measured value. Nitrogen moves the valence edge, and this design may miss by another amount.", "quench_ps": 13.8, "partly_crystallised": false, "strongest_bragg_peak_of_the_cations": 0.499, "barriers_ev": {"electrons": 0.38, "holes": -0.41}, "r2scan_gap_at_one_k_point_ev": 0.052, "largest_force_left_ev_angstrom": 0.392, "structure_from_learned_potential": {"lattice_angstrom": [[9.567, 5.524, 0.0], [-9.567, 5.524, 0.0], [0.0, 0.0, 50.389]], "sites_fractional": [["Ga", 0.9979, 0.5023, 0.5479], ["Ga", 0.1726, 0.8367, 0.5608], ["Ga", 0.0043, 0.0013, 0.549], ["Ga", 0.156, 0.3265, 0.5585], ["Ga", 0.3302, 0.6588, 0.5592], ["Ga", 0.3404, 0.1717, 0.5599], ["Ga", 0.5071, 0.4988, 0.5587], ["Ga", 0.6615, 0.8319, 0.5582], ["Ga", 0.5045, 0.0052, 0.5601], ["Ga", 0.6823, 0.3383, 0.5558], ["Ga", 0.8349, 0.672, 0.5559], ["Ga", 0.8328, 0.1684, 0.5471], ["N", 0.1686, 0.6687, 0.545], ["N", 0.3368, 0.0028, 0.5462], ["N", 0.1711, 0.1695, 0.5443], ["N", 0.3312, 0.4917, 0.546], ["N", 0.4946, 0.8322, 0.5457], ["N", 0.5089, 0.3333, 0.5451], ["N", 0.6664, 0.6699, 0.5441], ["N", 0.8344, 0.9997, 0.5438], ["N", 0.6648, 0.1642, 0.5423], ["N", 0.8358, 0.5085, 0.5413], ["N", 0.0073, 0.8361, 0.5439], ["N", 0.0001, 0.3358, 0.5418], ["Ga", 0.1707, 0.6707, 0.505], ["Ga", 0.3341, 0.0009, 0.5068], ["Ga", 0.1706, 0.1696, 0.5048], ["Ga", 0.3342, 0.4997, 0.5065], ["Ga", 0.4988, 0.8337, 0.5065], ["Ga", 0.5004, 0.3335, 0.506], ["Ga", 0.6655, 0.6663, 0.5055], ["Ga", 0.8314, 0.9968, 0.5034], ["Ga", 0.6624, 0.1657, 0.5038], ["Ga", 0.8311, 0.5006, 0.5032], ["Ga", 0.0015, 0.8311, 0.5046], ["Ga", 0.0027, 0.3343, 0.5027], ["N", 0.0, 0.5, 0.4926], ["N", 0.1667, 0.8333, 0.4926], ["N", 0.0, 0.0, 0.4926], ["N", 0.1667, 0.3333, 0.4926], ["N", 0.3333, 0.6667, 0.4926], ["N", 0.3333, 0.1667, 0.4926], ["N", 0.5, 0.5, 0.4926], ["N", 0.6667, 0.8333, 0.4926], ["N", 0.5, 0.0, 0.4926], ["N", 0.6667, 0.3333, 0.4926], ["N", 0.8333, 0.6667, 0.4926], ["N", 0.8333, 0.1667, 0.4926], ["Ga", 0.0, 0.5, 0.4537], ["Ga", 0.1667, 0.8333, 0.4537], ["Ga", 0.0, 0.0, 0.4537], ["Ga", 0.1667, 0.3333, 0.4537], ["Ga", 0.3333, 0.6667, 0.4537], ["Ga", 0.3333, 0.1667, 0.4537], ["Ga", 0.5, 0.5, 0.4537], ["Ga", 0.6667, 0.8333, 0.4537], ["Ga", 0.5, 0.0, 0.4537], ["Ga", 0.6667, 0.3333, 0.4537], ["Ga", 0.8333, 0.6667, 0.4537], ["Ga", 0.8333, 0.1667, 0.4537], ["N", 0.1667, 0.6667, 0.441], ["N", 0.3333, 1.0, 0.441], ["N", 0.1667, 0.1667, 0.441], ["N", 0.3333, 0.5, 0.441], ["N", 0.5, 0.8333, 0.441], ["N", 0.5, 0.3333, 0.441], ["N", 0.6667, 0.6667, 0.441], ["N", 0.8333, 1.0, 0.441], ["N", 0.6667, 0.1667, 0.441], ["N", 0.8333, 0.5, 0.441], ["N", 0.0, 0.8333, 0.441], ["N", 1.0, 0.3333, 0.441], ["Ga", 0.1667, 0.6667, 0.4022], ["Ga", 0.3333, 1.0, 0.4022], ["Ga", 0.1667, 0.1667, 0.4022], ["Ga", 0.3333, 0.5, 0.4022], ["Ga", 0.5, 0.8333, 0.4022], ["Ga", 0.5, 0.3333, 0.4022], ["Ga", 0.6667, 0.6667, 0.4022], ["Ga", 0.8333, 1.0, 0.4022], ["Ga", 0.6667, 0.1667, 0.4022], ["Ga", 0.8333, 0.5, 0.4022], ["Ga", 0.0, 0.8333, 0.4022], ["Ga", 1.0, 0.3333, 0.4022], ["N", 0.0, 0.5, 0.3895], ["N", 0.1667, 0.8333, 0.3895], ["N", 0.0, 0.0, 0.3895], ["N", 0.1667, 0.3333, 0.3895], ["N", 0.3333, 0.6667, 0.3895], ["N", 0.3333, 0.1667, 0.3895], ["N", 0.5, 0.5, 0.3895], ["N", 0.6667, 0.8333, 0.3895], ["N", 0.5, 0.0, 0.3895], ["N", 0.6667, 0.3333, 0.3895], ["N", 0.8333, 0.6667, 0.3895], ["N", 0.8333, 0.1667, 0.3895], ["Ga", 0.0, 0.5, 0.3507], ["Ga", 0.1667, 0.8333, 0.3507], ["Ga", 0.0, 0.0, 0.3507], ["Ga", 0.1667, 0.3333, 0.3507], ["Ga", 0.3333, 0.6667, 0.3507], ["Ga", 0.3333, 0.1667, 0.3507], ["Ga", 0.5, 0.5, 0.3507], ["Ga", 0.6667, 0.8333, 0.3507], ["Ga", 0.5, 0.0, 0.3507], ["Ga", 0.6667, 0.3333, 0.3507], ["Ga", 0.8333, 0.6667, 0.3507], ["Ga", 0.8333, 0.1667, 0.3507], ["N", 0.1667, 0.6667, 0.3379], ["N", 0.3333, 1.0, 0.3379], ["N", 0.1667, 0.1667, 0.3379], ["N", 0.3333, 0.5, 0.3379], ["N", 0.5, 0.8333, 0.3379], ["N", 0.5, 0.3333, 0.3379], ["N", 0.6667, 0.6667, 0.3379], ["N", 0.8333, 1.0, 0.3379], ["N", 0.6667, 0.1667, 0.3379], ["N", 0.8333, 0.5, 0.3379], ["N", 0.0, 0.8333, 0.3379], ["N", 1.0, 0.3333, 0.3379], ["H", 0.3333, 1.0, 0.3177], ["H", 0.1667, 0.1667, 0.3177], ["H", 0.3333, 0.5, 0.3177], ["H", 0.5, 0.8333, 0.3177], ["H", 0.6667, 0.6667, 0.3177], ["H", 0.6667, 0.1667, 0.3177], ["H", 0.8333, 0.5, 0.3177], ["H", 0.0, 0.8333, 0.3177], ["H", 1.0, 0.3333, 0.3177], ["Ga", 0.9973, 0.502, 0.0073], ["Ga", 0.1667, 0.8549, 0.0006], ["Ga", 0.0193, 0.9968, 0.0001], ["Ga", 0.1727, 0.3317, 0.998], ["Ga", 0.3339, 0.6753, 0.9985], ["Ga", 0.3161, 0.1471, 0.9985], ["Ga", 0.4999, 0.5, 0.996], ["Ga", 0.6724, 0.8396, 0.9982], ["Ga", 0.5134, 0.0195, 0.0006], ["Ga", 0.6511, 0.2999, 0.9992], ["Ga", 0.8275, 0.6544, 0.9985], ["Ga", 0.8367, 0.1626, 0.01], ["N", 0.164, 0.6746, 0.0107], ["N", 0.3415, 0.0008, 0.0146], ["N", 0.1681, 0.1724, 0.0142], ["N", 0.3342, 0.5053, 0.0102], ["N", 0.5042, 0.8409, 0.0108], ["N", 0.4926, 0.3258, 0.0091], ["N", 0.6648, 0.666, 0.0105], ["N", 0.8458, 0.9988, 0.0118], ["N", 0.6755, 0.1643, 0.0184], ["N", 0.8201, 0.4832, 0.0117], ["N", 0.9875, 0.8187, 0.0141], ["N", 0.0051, 0.3361, 0.0112], ["Ga", 0.1695, 0.6709, 0.0519], ["Ga", 0.3347, 0.0009, 0.0524], ["Ga", 0.1674, 0.1675, 0.0521], ["Ga", 0.3346, 0.5008, 0.0503], ["Ga", 0.5011, 0.8353, 0.0507], ["Ga", 0.4978, 0.3324, 0.0501], ["Ga", 0.666, 0.666, 0.0504], ["Ga", 0.8347, 0.9958, 0.0523], ["Ga", 0.6652, 0.1666, 0.0552], ["Ga", 0.8288, 0.4982, 0.0519], ["Ga", 0.998, 0.831, 0.0521], ["Ga", 0.0032, 0.3342, 0.0533], ["N", 0.0, 0.5, 0.0642], ["N", 0.1667, 0.8333, 0.0642], ["N", 0.0, 0.0, 0.0642], ["N", 0.1667, 0.3333, 0.0642], ["N", 0.3333, 0.6667, 0.0642], ["N", 0.3333, 0.1667, 0.0642], ["N", 0.5, 0.5, 0.0642], ["N", 0.6667, 0.8333, 0.0642], ["N", 0.5, 0.0, 0.0642], ["N", 0.6667, 0.3333, 0.0642], ["N", 0.8333, 0.6667, 0.0642], ["N", 0.8333, 0.1667, 0.0642], ["Ga", 0.0, 0.5, 0.1031], ["Ga", 0.1667, 0.8333, 0.1031], ["Ga", 0.0, 0.0, 0.1031], ["Ga", 0.1667, 0.3333, 0.1031], ["Ga", 0.3333, 0.6667, 0.1031], ["Ga", 0.3333, 0.1667, 0.1031], ["Ga", 0.5, 0.5, 0.1031], ["Ga", 0.6667, 0.8333, 0.1031], ["Ga", 0.5, 0.0, 0.1031], ["Ga", 0.6667, 0.3333, 0.1031], ["Ga", 0.8333, 0.6667, 0.1031], ["Ga", 0.8333, 0.1667, 0.1031], ["N", 0.1667, 0.6667, 0.1158], ["N", 0.3333, 1.0, 0.1158], ["N", 0.1667, 0.1667, 0.1158], ["N", 0.3333, 0.5, 0.1158], ["N", 0.5, 0.8333, 0.1158], ["N", 0.5, 0.3333, 0.1158], ["N", 0.6667, 0.6667, 0.1158], ["N", 0.8333, 1.0, 0.1158], ["N", 0.6667, 0.1667, 0.1158], ["N", 0.8333, 0.5, 0.1158], ["N", 0.0, 0.8333, 0.1158], ["N", 1.0, 0.3333, 0.1158], ["Ga", 0.1667, 0.6667, 0.1546], ["Ga", 0.3333, 1.0, 0.1546], ["Ga", 0.1667, 0.1667, 0.1546], ["Ga", 0.3333, 0.5, 0.1546], ["Ga", 0.5, 0.8333, 0.1546], ["Ga", 0.5, 0.3333, 0.1546], ["Ga", 0.6667, 0.6667, 0.1546], ["Ga", 0.8333, 1.0, 0.1546], ["Ga", 0.6667, 0.1667, 0.1546], ["Ga", 0.8333, 0.5, 0.1546], ["Ga", 0.0, 0.8333, 0.1546], ["Ga", 1.0, 0.3333, 0.1546], ["N", 0.0, 0.5, 0.1673], ["N", 0.1667, 0.8333, 0.1673], ["N", 0.0, 0.0, 0.1673], ["N", 0.1667, 0.3333, 0.1673], ["N", 0.3333, 0.6667, 0.1673], ["N", 0.3333, 0.1667, 0.1673], ["N", 0.5, 0.5, 0.1673], ["N", 0.6667, 0.8333, 0.1673], ["N", 0.5, 0.0, 0.1673], ["N", 0.6667, 0.3333, 0.1673], ["N", 0.8333, 0.6667, 0.1673], ["N", 0.8333, 0.1667, 0.1673], ["Ga", 0.0, 0.5, 0.2062], ["Ga", 0.1667, 0.8333, 0.2062], ["Ga", 0.0, 0.0, 0.2062], ["Ga", 0.1667, 0.3333, 0.2062], ["Ga", 0.3333, 0.6667, 0.2062], ["Ga", 0.3333, 0.1667, 0.2062], ["Ga", 0.5, 0.5, 0.2062], ["Ga", 0.6667, 0.8333, 0.2062], ["Ga", 0.5, 0.0, 0.2062], ["Ga", 0.6667, 0.3333, 0.2062], ["Ga", 0.8333, 0.6667, 0.2062], ["Ga", 0.8333, 0.1667, 0.2062], ["N", 0.1667, 0.6667, 0.2189], ["N", 0.3333, 1.0, 0.2189], ["N", 0.1667, 0.1667, 0.2189], ["N", 0.3333, 0.5, 0.2189], ["N", 0.5, 0.8333, 0.2189], ["N", 0.5, 0.3333, 0.2189], ["N", 0.6667, 0.6667, 0.2189], ["N", 0.8333, 1.0, 0.2189], ["N", 0.6667, 0.1667, 0.2189], ["N", 0.8333, 0.5, 0.2189], ["N", 0.0, 0.8333, 0.2189], ["N", 1.0, 0.3333, 0.2189], ["H", 0.3333, 1.0, 0.2391], ["H", 0.1667, 0.1667, 0.2391], ["H", 0.3333, 0.5, 0.2391], ["H", 0.5, 0.8333, 0.2391], ["H", 0.6667, 0.6667, 0.2391], ["H", 0.6667, 0.1667, 0.2391], ["H", 0.8333, 0.5, 0.2391], ["H", 0.0, 0.8333, 0.2391], ["H", 1.0, 0.3333, 0.2391], ["O", 0.15, 0.7496, 0.7828], ["N", 0.5811, 0.1494, 0.9692], ["O", 0.4288, 0.857, 0.6659], ["La", 0.9967, 0.7755, 0.7578], ["La", 0.7177, 0.7184, 0.9357], ["O", 0.8161, 0.3252, 0.7837], ["O", 0.4782, 0.626, 0.7709], ["O", 0.3564, 0.46, 0.8911], ["O", 0.7619, 0.6206, 0.7758], ["N", 0.4793, 0.4531, 0.707], ["N", 0.2539, 0.5593, 0.8402], ["O", 0.5175, 0.2308, 0.6659], ["O", 0.3223, 0.6974, 0.9618], ["Ba", 0.513, 0.3661, 0.8693], ["La", 0.7136, 0.7053, 0.6222], ["N", 0.1609, 0.9935, 0.9745], ["O", 0.2589, 0.1398, 0.8871], ["O", 0.5155, 0.1901, 0.8231], ["La", 0.4629, 0.6867, 0.8685], ["La", 0.2596, 0.6484, 0.7584], ["O", 0.7313, 0.515, 0.6401], ["La", 0.8099, 0.1373, 0.6119], ["La", 0.5893, 0.2957, 0.6194], ["O", 0.6939, 0.837, 0.7039], ["O", 0.4903, 0.9296, 0.8675], ["La", 0.4945, 0.909, 0.9429], ["O", 0.9323, 0.2611, 0.8565], ["O", 0.2172, 0.9959, 0.665], ["La", 0.2867, 0.9388, 0.8802], ["La", 0.4856, 0.6814, 0.6889], ["La", 0.1547, 0.0023, 0.6234], ["Ba", 0.0777, 0.7027, 0.9378], ["Ba", 0.8705, 0.7422, 0.8695], ["Ba", 0.9215, 0.9744, 0.6803], ["O", 0.8584, 0.5209, 0.8397], ["O", 0.1027, 0.9675, 0.7244], ["O", 0.6655, 0.9527, 0.7957], ["O", 0.5261, 0.756, 0.9142], ["O", 0.3916, 0.7689, 0.724], ["O", 0.7532, 0.2707, 0.9052], ["La", 0.9152, 0.3529, 0.743], ["La", 0.9247, 0.4403, 0.8807], ["O", 0.9546, 0.8516, 0.9172], ["O", 0.8544, 0.6798, 0.5911], ["La", 0.3183, 0.4547, 0.8053], ["O", 0.0626, 0.9938, 0.7826], ["O", 0.3365, 0.1902, 0.5959], ["La", 0.1484, 0.284, 0.8724], ["La", 0.2673, 0.102, 0.8093], ["Ba", 0.9151, 0.2526, 0.9438], ["La", 0.3279, 0.2213, 0.6829], ["O", 0.261, 0.915, 0.8322], ["O", 0.0785, 0.4758, 0.9179], ["N", 0.3572, 0.6863, 0.8231], ["La", 0.1231, 0.6705, 0.8279], ["O", 0.044, 0.6075, 0.733], ["La", 0.4603, 0.8255, 0.6215], ["O", 0.1468, 0.407, 0.7688], ["O", 0.7016, 0.5521, 0.8994], ["La", 0.6376, 0.0942, 0.6735], ["O", 0.8301, 0.626, 0.9622], ["O", 0.6698, 0.8575, 0.5939], ["O", 0.1873, 0.2353, 0.8288], ["O", 0.6885, 0.88, 0.9622], ["O", 0.3088, 0.6297, 0.5952], ["O", 0.9222, 0.1432, 0.7472], ["La", 0.3109, 0.4237, 0.6162], ["O", 0.5499, 0.0439, 0.5958], ["O", 0.735, 0.2268, 0.7136], ["O", 0.7224, 0.9816, 0.6454], ["Ba", 0.7547, 0.0469, 0.8826], ["O", 0.1611, 0.3098, 0.9613], ["La", 0.4945, 0.9583, 0.8229], ["Ba", 0.2234, 0.825, 0.6957], ["O", 0.7679, 0.3498, 0.5878], ["O", 0.2227, 0.2484, 0.6485], ["Ba", 0.9219, 0.1841, 0.8057], ["Ba", 0.7227, 0.4497, 0.686], ["La", 0.7005, 0.4114, 0.8071], ["O", 0.5429, 0.5141, 0.8258], ["O", 0.3538, 0.2794, 0.7741], ["Ba", 0.9626, 0.5669, 0.6153], ["O", 0.3094, 0.9183, 0.9242], ["O", 0.5249, 0.4949, 0.5949], ["O", 0.9328, 0.8635, 0.6401], ["O", 0.9988, 0.1499, 0.9081], ["Ba", 0.6568, 0.9656, 0.7422], ["La", 0.1286, 0.0649, 0.929], ["La", 0.3108, 0.5119, 0.9347], ["O", 0.4751, 0.6327, 0.6427], ["Ba", 0.623, 0.3572, 0.9377], ["O", 0.0892, 0.2876, 0.5927], ["La", 0.13, 0.1575, 0.7493], ["La", 0.6581, 0.7411, 0.805], ["N", 0.7656, 0.2554, 0.6413], ["La", 0.5312, 0.4759, 0.7501], ["O", 0.5071, 0.5139, 0.9586], ["O", 0.0922, 0.7135, 0.8754], ["O", 0.6948, 0.8217, 0.8494], ["O", 0.1758, 0.833, 0.597]]}, "structure_after_r2scan": {"lattice_angstrom": [[9.567, 5.524, 0.0], [-9.567, 5.524, 0.0], [0.0, 0.0, 50.389]], "sites_fractional": [["Ga", 0.9975, 0.5015, 0.5491], ["Ga", 0.1697, 0.8375, 0.5613], ["Ga", 0.0032, 0.0012, 0.5536], ["Ga", 0.1569, 0.3258, 0.5582], ["Ga", 0.328, 0.6585, 0.559], ["Ga", 0.3385, 0.1716, 0.5602], ["Ga", 0.5068, 0.4992, 0.5588], ["Ga", 0.6594, 0.8315, 0.5577], ["Ga", 0.5026, 0.0052, 0.5598], ["Ga", 0.6812, 0.3375, 0.5562], ["Ga", 0.8344, 0.6725, 0.5567], ["Ga", 0.8331, 0.1677, 0.5492], ["N", 0.167, 0.6693, 0.5449], ["N", 0.335, 0.0029, 0.5462], ["N", 0.1704, 0.1684, 0.5443], ["N", 0.3315, 0.4925, 0.5457], ["N", 0.4923, 0.832, 0.5453], ["N", 0.5084, 0.3333, 0.5453], ["N", 0.6658, 0.6691, 0.5441], ["N", 0.8331, 0.9989, 0.5438], ["N", 0.6656, 0.1647, 0.5426], ["N", 0.8353, 0.508, 0.5419], ["N", 0.0054, 0.836, 0.5441], ["N", 0.9995, 0.3352, 0.5421], ["Ga", 0.17, 0.6706, 0.5054], ["Ga", 0.3337, 0.0008, 0.5071], ["Ga", 0.1689, 0.1676, 0.5055], ["Ga", 0.334, 0.4994, 0.5066], ["Ga", 0.4985, 0.8337, 0.5065], ["Ga", 0.5002, 0.3332, 0.5064], ["Ga", 0.6657, 0.6663, 0.5058], ["Ga", 0.8326, 0.9972, 0.5043], ["Ga", 0.6634, 0.1656, 0.5043], ["Ga", 0.8315, 0.5011, 0.5038], ["Ga", 0.0015, 0.8327, 0.5055], ["Ga", 0.0021, 0.3339, 0.5033], ["N", 0.0, 0.5, 0.4926], ["N", 0.1667, 0.8333, 0.4926], ["N", 0.0, 0.0, 0.4926], ["N", 0.1667, 0.3333, 0.4926], ["N", 0.3333, 0.6667, 0.4926], ["N", 0.3333, 0.1667, 0.4926], ["N", 0.5, 0.5, 0.4926], ["N", 0.6667, 0.8333, 0.4926], ["N", 0.5, 0.0, 0.4926], ["N", 0.6667, 0.3333, 0.4926], ["N", 0.8333, 0.6667, 0.4926], ["N", 0.8333, 0.1667, 0.4926], ["Ga", 0.0, 0.5, 0.4537], ["Ga", 0.1667, 0.8333, 0.4537], ["Ga", 0.0, 0.0, 0.4537], ["Ga", 0.1667, 0.3333, 0.4537], ["Ga", 0.3333, 0.6667, 0.4537], ["Ga", 0.3333, 0.1667, 0.4537], ["Ga", 0.5, 0.5, 0.4537], ["Ga", 0.6667, 0.8333, 0.4537], ["Ga", 0.5, 0.0, 0.4537], ["Ga", 0.6667, 0.3333, 0.4537], ["Ga", 0.8333, 0.6667, 0.4537], ["Ga", 0.8333, 0.1667, 0.4537], ["N", 0.1667, 0.6667, 0.441], ["N", 0.3333, 1.0, 0.441], ["N", 0.1667, 0.1667, 0.441], ["N", 0.3333, 0.5, 0.441], ["N", 0.5, 0.8333, 0.441], ["N", 0.5, 0.3333, 0.441], ["N", 0.6667, 0.6667, 0.441], ["N", 0.8333, 1.0, 0.441], ["N", 0.6667, 0.1667, 0.441], ["N", 0.8333, 0.5, 0.441], ["N", 0.0, 0.8333, 0.441], ["N", 1.0, 0.3333, 0.441], ["Ga", 0.1667, 0.6667, 0.4022], ["Ga", 0.3333, 1.0, 0.4022], ["Ga", 0.1667, 0.1667, 0.4022], ["Ga", 0.3333, 0.5, 0.4022], ["Ga", 0.5, 0.8333, 0.4022], ["Ga", 0.5, 0.3333, 0.4022], ["Ga", 0.6667, 0.6667, 0.4022], ["Ga", 0.8333, 1.0, 0.4022], ["Ga", 0.6667, 0.1667, 0.4022], ["Ga", 0.8333, 0.5, 0.4022], ["Ga", 0.0, 0.8333, 0.4022], ["Ga", 1.0, 0.3333, 0.4022], ["N", 0.0, 0.5, 0.3895], ["N", 0.1667, 0.8333, 0.3895], ["N", 0.0, 0.0, 0.3895], ["N", 0.1667, 0.3333, 0.3895], ["N", 0.3333, 0.6667, 0.3895], ["N", 0.3333, 0.1667, 0.3895], ["N", 0.5, 0.5, 0.3895], ["N", 0.6667, 0.8333, 0.3895], ["N", 0.5, 0.0, 0.3895], ["N", 0.6667, 0.3333, 0.3895], ["N", 0.8333, 0.6667, 0.3895], ["N", 0.8333, 0.1667, 0.3895], ["Ga", 0.0, 0.5, 0.3507], ["Ga", 0.1667, 0.8333, 0.3507], ["Ga", 0.0, 0.0, 0.3507], ["Ga", 0.1667, 0.3333, 0.3507], ["Ga", 0.3333, 0.6667, 0.3507], ["Ga", 0.3333, 0.1667, 0.3507], ["Ga", 0.5, 0.5, 0.3507], ["Ga", 0.6667, 0.8333, 0.3507], ["Ga", 0.5, 0.0, 0.3507], ["Ga", 0.6667, 0.3333, 0.3507], ["Ga", 0.8333, 0.6667, 0.3507], ["Ga", 0.8333, 0.1667, 0.3507], ["N", 0.1667, 0.6667, 0.3379], ["N", 0.3333, 1.0, 0.3379], ["N", 0.1667, 0.1667, 0.3379], ["N", 0.3333, 0.5, 0.3379], ["N", 0.5, 0.8333, 0.3379], ["N", 0.5, 0.3333, 0.3379], ["N", 0.6667, 0.6667, 0.3379], ["N", 0.8333, 1.0, 0.3379], ["N", 0.6667, 0.1667, 0.3379], ["N", 0.8333, 0.5, 0.3379], ["N", 0.0, 0.8333, 0.3379], ["N", 1.0, 0.3333, 0.3379], ["H", 0.3333, 1.0, 0.3177], ["H", 0.1667, 0.1667, 0.3177], ["H", 0.3333, 0.5, 0.3177], ["H", 0.5, 0.8333, 0.3177], ["H", 0.6667, 0.6667, 0.3177], ["H", 0.6667, 0.1667, 0.3177], ["H", 0.8333, 0.5, 0.3177], ["H", 0.0, 0.8333, 0.3177], ["H", 1.0, 0.3333, 0.3177], ["Ga", 0.9957, 0.4986, 0.996], ["Ga", 0.1664, 0.8508, 0.0001], ["Ga", 0.0193, 0.9952, 0.0001], ["Ga", 0.1667, 0.3275, 0.9986], ["Ga", 0.3321, 0.6731, 0.999], ["Ga", 0.3144, 0.1449, 0.9985], ["Ga", 0.4985, 0.4964, 0.9962], ["Ga", 0.6719, 0.8353, 0.9987], ["Ga", 0.513, 0.0193, 0.0011], ["Ga", 0.6552, 0.304, 0.9981], ["Ga", 0.8289, 0.655, 0.9994], ["Ga", 0.8377, 0.163, 0.0096], ["N", 0.1639, 0.6734, 0.0107], ["N", 0.3402, 0.9999, 0.0145], ["N", 0.1675, 0.1702, 0.0145], ["N", 0.3326, 0.5016, 0.0103], ["N", 0.5048, 0.8402, 0.011], ["N", 0.4917, 0.3231, 0.0091], ["N", 0.6627, 0.6628, 0.0112], ["N", 0.8445, 0.9971, 0.0119], ["N", 0.6763, 0.1656, 0.018], ["N", 0.8216, 0.4836, 0.0114], ["N", 0.99, 0.8204, 0.0145], ["N", 0.0045, 0.3348, 0.0122], ["Ga", 0.1658, 0.6681, 0.0503], ["Ga", 0.3339, 0.0001, 0.0522], ["Ga", 0.1674, 0.1678, 0.0521], ["Ga", 0.3341, 0.5004, 0.0501], ["Ga", 0.5003, 0.8348, 0.0505], ["Ga", 0.4983, 0.3319, 0.0496], ["Ga", 0.666, 0.6652, 0.0503], ["Ga", 0.835, 0.9964, 0.052], ["Ga", 0.6657, 0.1672, 0.0547], ["Ga", 0.8317, 0.4972, 0.0503], ["Ga", 0.9984, 0.8309, 0.0521], ["Ga", 0.0038, 0.3372, 0.0518], ["N", 0.0, 0.5, 0.0642], ["N", 0.1667, 0.8333, 0.0642], ["N", 0.0, 0.0, 0.0642], ["N", 0.1667, 0.3333, 0.0642], ["N", 0.3333, 0.6667, 0.0642], ["N", 0.3333, 0.1667, 0.0642], ["N", 0.5, 0.5, 0.0642], ["N", 0.6667, 0.8333, 0.0642], ["N", 0.5, 0.0, 0.0642], ["N", 0.6667, 0.3333, 0.0642], ["N", 0.8333, 0.6667, 0.0642], ["N", 0.8333, 0.1667, 0.0642], ["Ga", 0.0, 0.5, 0.1031], ["Ga", 0.1667, 0.8333, 0.1031], ["Ga", 0.0, 0.0, 0.1031], ["Ga", 0.1667, 0.3333, 0.1031], ["Ga", 0.3333, 0.6667, 0.1031], ["Ga", 0.3333, 0.1667, 0.1031], ["Ga", 0.5, 0.5, 0.1031], ["Ga", 0.6667, 0.8333, 0.1031], ["Ga", 0.5, 0.0, 0.1031], ["Ga", 0.6667, 0.3333, 0.1031], ["Ga", 0.8333, 0.6667, 0.1031], ["Ga", 0.8333, 0.1667, 0.1031], ["N", 0.1667, 0.6667, 0.1158], ["N", 0.3333, 1.0, 0.1158], ["N", 0.1667, 0.1667, 0.1158], ["N", 0.3333, 0.5, 0.1158], ["N", 0.5, 0.8333, 0.1158], ["N", 0.5, 0.3333, 0.1158], ["N", 0.6667, 0.6667, 0.1158], ["N", 0.8333, 1.0, 0.1158], ["N", 0.6667, 0.1667, 0.1158], ["N", 0.8333, 0.5, 0.1158], ["N", 0.0, 0.8333, 0.1158], ["N", 1.0, 0.3333, 0.1158], ["Ga", 0.1667, 0.6667, 0.1546], ["Ga", 0.3333, 1.0, 0.1546], ["Ga", 0.1667, 0.1667, 0.1546], ["Ga", 0.3333, 0.5, 0.1546], ["Ga", 0.5, 0.8333, 0.1546], ["Ga", 0.5, 0.3333, 0.1546], ["Ga", 0.6667, 0.6667, 0.1546], ["Ga", 0.8333, 1.0, 0.1546], ["Ga", 0.6667, 0.1667, 0.1546], ["Ga", 0.8333, 0.5, 0.1546], ["Ga", 0.0, 0.8333, 0.1546], ["Ga", 1.0, 0.3333, 0.1546], ["N", 0.0, 0.5, 0.1673], ["N", 0.1667, 0.8333, 0.1673], ["N", 0.0, 0.0, 0.1673], ["N", 0.1667, 0.3333, 0.1673], ["N", 0.3333, 0.6667, 0.1673], ["N", 0.3333, 0.1667, 0.1673], ["N", 0.5, 0.5, 0.1673], ["N", 0.6667, 0.8333, 0.1673], ["N", 0.5, 0.0, 0.1673], ["N", 0.6667, 0.3333, 0.1673], ["N", 0.8333, 0.6667, 0.1673], ["N", 0.8333, 0.1667, 0.1673], ["Ga", 0.0, 0.5, 0.2062], ["Ga", 0.1667, 0.8333, 0.2062], ["Ga", 0.0, 0.0, 0.2062], ["Ga", 0.1667, 0.3333, 0.2062], ["Ga", 0.3333, 0.6667, 0.2062], ["Ga", 0.3333, 0.1667, 0.2062], ["Ga", 0.5, 0.5, 0.2062], ["Ga", 0.6667, 0.8333, 0.2062], ["Ga", 0.5, 0.0, 0.2062], ["Ga", 0.6667, 0.3333, 0.2062], ["Ga", 0.8333, 0.6667, 0.2062], ["Ga", 0.8333, 0.1667, 0.2062], ["N", 0.1667, 0.6667, 0.2189], ["N", 0.3333, 1.0, 0.2189], ["N", 0.1667, 0.1667, 0.2189], ["N", 0.3333, 0.5, 0.2189], ["N", 0.5, 0.8333, 0.2189], ["N", 0.5, 0.3333, 0.2189], ["N", 0.6667, 0.6667, 0.2189], ["N", 0.8333, 1.0, 0.2189], ["N", 0.6667, 0.1667, 0.2189], ["N", 0.8333, 0.5, 0.2189], ["N", 0.0, 0.8333, 0.2189], ["N", 1.0, 0.3333, 0.2189], ["H", 0.3333, 1.0, 0.2391], ["H", 0.1667, 0.1667, 0.2391], ["H", 0.3333, 0.5, 0.2391], ["H", 0.5, 0.8333, 0.2391], ["H", 0.6667, 0.6667, 0.2391], ["H", 0.6667, 0.1667, 0.2391], ["H", 0.8333, 0.5, 0.2391], ["H", 0.0, 0.8333, 0.2391], ["H", 1.0, 0.3333, 0.2391], ["O", 0.1507, 0.7692, 0.7845], ["N", 0.5787, 0.1434, 0.9692], ["O", 0.389, 0.8454, 0.6656], ["La", 0.9783, 0.7739, 0.7604], ["La", 0.712, 0.7044, 0.9353], ["O", 0.7819, 0.3198, 0.7822], ["O", 0.4509, 0.6212, 0.7708], ["O", 0.3533, 0.4728, 0.8931], ["O", 0.7367, 0.6174, 0.7755], ["N", 0.4647, 0.4571, 0.7072], ["N", 0.2368, 0.5544, 0.8424], ["O", 0.4981, 0.2267, 0.6643], ["O", 0.3331, 0.6907, 0.9621], ["Ba", 0.4778, 0.3578, 0.8683], ["La", 0.7043, 0.7129, 0.6222], ["N", 0.1611, 0.9941, 0.9741], ["O", 0.2998, 0.1505, 0.8988], ["O", 0.4842, 0.1853, 0.8219], ["La", 0.4552, 0.6959, 0.8687], ["La", 0.2417, 0.651, 0.7599], ["O", 0.7307, 0.5236, 0.6415], ["La", 0.7921, 0.1268, 0.6133], ["La", 0.5839, 0.3012, 0.6199], ["O", 0.6696, 0.8769, 0.7006], ["O", 0.4734, 0.9302, 0.8652], ["La", 0.5037, 0.9042, 0.9428], ["O", 0.9039, 0.2778, 0.8554], ["O", 0.1745, 0.9931, 0.6675], ["La", 0.2754, 0.9344, 0.8826], ["La", 0.4678, 0.692, 0.6886], ["La", 0.1448, 0.0136, 0.6236], ["Ba", 0.0642, 0.6937, 0.936], ["Ba", 0.8564, 0.7442, 0.8691], ["Ba", 0.9151, 0.9836, 0.6818], ["O", 0.838, 0.529, 0.8386], ["O", 0.0654, 0.9528, 0.7268], ["O", 0.6367, 0.953, 0.7954], ["O", 0.5594, 0.785, 0.9113], ["O", 0.3663, 0.7703, 0.7239], ["O", 0.7209, 0.2407, 0.9071], ["La", 0.8926, 0.3568, 0.7433], ["La", 0.8707, 0.436, 0.8828], ["O", 0.9468, 0.8508, 0.9159], ["O", 0.8465, 0.6784, 0.592], ["La", 0.294, 0.4484, 0.8062], ["O", 0.0263, 0.9949, 0.7846], ["O", 0.3378, 0.1938, 0.5962], ["La", 0.1268, 0.3329, 0.8731], ["La", 0.2381, 0.0968, 0.811], ["Ba", 0.8995, 0.2525, 0.9427], ["La", 0.3141, 0.2247, 0.6832], ["O", 0.2252, 0.9111, 0.8356], ["O", 0.061, 0.4571, 0.9123], ["N", 0.3316, 0.6765, 0.8249], ["La", 0.0987, 0.6619, 0.831], ["O", 0.0235, 0.6116, 0.7344], ["La", 0.4396, 0.825, 0.6215], ["O", 0.1126, 0.4094, 0.7714], ["O", 0.707, 0.524, 0.8983], ["La", 0.6133, 0.0819, 0.6743], ["O", 0.8377, 0.6488, 0.9633], ["O", 0.6589, 0.8527, 0.593], ["O", 0.1921, 0.2423, 0.8354], ["O", 0.6893, 0.866, 0.9628], ["O", 0.2972, 0.6261, 0.5945], ["O", 0.8946, 0.1466, 0.7461], ["La", 0.3081, 0.4284, 0.6162], ["O", 0.5419, 0.0447, 0.5954], ["O", 0.7019, 0.2273, 0.7142], ["O", 0.6696, 0.9602, 0.6432], ["Ba", 0.7444, 0.0434, 0.8808], ["O", 0.151, 0.297, 0.9616], ["La", 0.4544, 0.9472, 0.821], ["Ba", 0.1914, 0.8172, 0.6968], ["O", 0.7643, 0.3493, 0.5885], ["O", 0.2153, 0.2554, 0.6485], ["Ba", 0.8848, 0.1828, 0.8054], ["Ba", 0.7029, 0.4426, 0.6875], ["La", 0.6737, 0.411, 0.8073], ["O", 0.5226, 0.5141, 0.8241], ["O", 0.3162, 0.2724, 0.7745], ["Ba", 0.9548, 0.5668, 0.6165], ["O", 0.3109, 0.8881, 0.924], ["O", 0.5229, 0.4973, 0.595], ["O", 0.9167, 0.9085, 0.6361], ["O", 0.9938, 0.1568, 0.9052], ["Ba", 0.6277, 0.9801, 0.7427], ["La", 0.1134, 0.07, 0.9294], ["La", 0.2972, 0.499, 0.9369], ["O", 0.4607, 0.6339, 0.6425], ["Ba", 0.5491, 0.2945, 0.933], ["O", 0.0933, 0.2877, 0.5924], ["La", 0.0965, 0.1484, 0.7505], ["La", 0.638, 0.742, 0.804], ["N", 0.7587, 0.2501, 0.6434], ["La", 0.5053, 0.4698, 0.7507], ["O", 0.4977, 0.5009, 0.9587], ["O", 0.0713, 0.7048, 0.8768], ["O", 0.6824, 0.8173, 0.8482], ["O", 0.1697, 0.8371, 0.5975]]}, "definitions": "The barrier for holes is the channel's valence edge less the insulator's, and that for electrons is the insulator's conduction edge less the channel's. By our own rule, the glass's valence edge passes over one filled level for every 20 anions, which in oxides usually puts it 0.2 to 0.7 eV under the highest, and with nitrogen can put it further. Its conduction edge passes over up to as many empty levels that are spread over fewer than ten atoms.", "run_times": ["r²SCAN and HSE06 on the channel's crystal (4 atoms): 11 s on 16 vCPUs (Intel Xeon).", "melt, quench and vibrations of the glass with PET-MAD, 6 runs (91 atoms): 1,677 to 2,306 s each on 4 vCPUs (AMD EPYC).", "r²SCAN relaxation of the glass in the DFT code, 6 runs (91 atoms): 162 to 432 s each on 16 vCPUs (AMD EPYC).", "levels of the glass in the DFT code, once with HSE06 and twice with dielectric-dependent PBE0, 6 runs (91 atoms): 323 to 631 s each on 16 vCPUs (AMD EPYC, Intel Xeon).", "melt and quench of the insulator on the channel with PET-MAD, 10 runs (268 atoms): 1,029 to 1,307 s each on 16 vCPUs (AMD EPYC, Intel Xeon).", "r²SCAN relaxation of the stack in the DFT code, 10 runs (358 atoms): 549 to 4,227 s each on 16 vCPUs (AMD EPYC, Intel Xeon)."]}